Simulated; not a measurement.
{"series": "Monolayers with Cs as an adatom", "what_changes": "the host", "about": "These values are gathered from the members' own records, and the series may have further members that aren't given here. A pair of members is compared in the methods that have both. The methods disagree on it if two put it in opposite orders, each by more than any stated margin, and it's otherwise too close to tell if one is within that margin. Signs are counted likewise. A percentage is null where the mean size is within the margin. Agreement between methods doesn't show that they're right.", "quantities": [{"quantity": "the neutral defect's formation energy, with every element from its own phase, in eV", "methods_and_checks": ["Plane-wave DFT in our DFT code, of single defects or pairs in free-standing monolayers, in cells of 72 to 252 sites at Γ, with no spin–orbit coupling. Each charge's lowest shape and spin was searched for, and charged cells are corrected to a lone defect. HSE06, r²SCAN+rVV10 and rev-vdW-DF2 are relaxed on their own lattices. The screened hybrid, whose exact exchange follows the sheet's screening, is a single point on HSE06's structure. X_Y is X on a site of Y, v a vacancy, ad an adatom and i an interstitial. The levels missed their lab check, by about 15% of the gap against 12 that were measured on substrates, and ordered those no better than chance. HSE06's type of doping was right in 24 of 26 cases. No formation energy was checked against a measurement."], "members": [{"member": "Cs_ad in MoS₂", "note": "A carrier spreads over the cell, so this value depends on the cell's size. In r²SCAN+rVV10 it moves by +0.23 eV from Γ to the zone's boundary.", "HSE06": -1.16, "r²SCAN+rVV10": -1.54, "rev-vdW-DF2": -1.26}, {"member": "Cs_ad in WS₂", "note": "A carrier spreads over the cell, so this value depends on the cell's size. In r²SCAN+rVV10 it moves by +0.33 eV from Γ to the zone's boundary.", "HSE06": -0.73, "r²SCAN+rVV10": -1.11, "rev-vdW-DF2": -0.88}, {"member": "Cs_ad in WSe₂", "note": "A carrier spreads over the cell, so this value depends on the cell's size. In r²SCAN+rVV10 it moves by +0.25 eV from Γ to the zone's boundary.", "HSE06": -0.43, "r²SCAN+rVV10": -0.82, "rev-vdW-DF2": -0.58}, {"member": "Cs_ad in MoSe₂", "note": "The defect overlaps its images, so this value depends on the cell's size. In r²SCAN+rVV10 it moves by +0.17 eV from Γ to the zone's boundary. In r²SCAN+rVV10 and rev-vdW-DF2 a carrier spreads over the cell, unlike in HSE06.", "HSE06": -0.8, "r²SCAN+rVV10": -1.2, "rev-vdW-DF2": -0.9}, {"member": "Cs_ad in MoTe₂", "note": "The defect overlaps its images, so this value depends on the cell's size. In r²SCAN+rVV10 it moves by +0.13 eV from Γ to the zone's boundary. In r²SCAN+rVV10 and rev-vdW-DF2 a carrier spreads over the cell, unlike in HSE06.", "HSE06": -0.93, "r²SCAN+rVV10": -1.11, "rev-vdW-DF2": -0.85}, {"member": "Cs_ad in h-BN", "note": "In HSE06, r²SCAN+rVV10 and rev-vdW-DF2 electrons reach far into the cell's vacuum, so that state may not be bound.", "HSE06": 0.66, "r²SCAN+rVV10": 0.52, "rev-vdW-DF2": 0.45}, {"member": "Cs_ad in InSe", "note": "A carrier spreads over the cell, so this value depends on the cell's size. In r²SCAN+rVV10 it moves by +0.34 eV from Γ to the zone's boundary.", "HSE06": -1.21, "r²SCAN+rVV10": -1.41, "rev-vdW-DF2": -1.61}, {"member": "Cs_ad in phosphorene", "note": "The defect overlaps its images, so this value depends on the cell's size. In r²SCAN+rVV10 it moves by +0.22 eV from Γ to the zone's boundary. In r²SCAN+rVV10, rev-vdW-DF2 and r²SCAN+rVV10 in VASP a carrier spreads over the cell, unlike in HSE06.", "HSE06": -1.04, "r²SCAN+rVV10": -1.49, "rev-vdW-DF2": -1.42}, {"member": "Cs_ad in HfS₂", "note": "A carrier spreads over the cell, so this value depends on the cell's size. In r²SCAN+rVV10 it moves by +0.06 eV from Γ to the zone's boundary.", "HSE06": -1.96, "r²SCAN+rVV10": -2.33, "rev-vdW-DF2": -2.25}, {"member": "Cs_ad in ZrSe₂", "note": "A carrier spreads over the cell, so this value depends on the cell's size. In r²SCAN+rVV10 it moves by +0.07 eV from Γ to the zone's boundary.", "HSE06": -2.09, "r²SCAN+rVV10": -2.43, "rev-vdW-DF2": -2.29}, {"member": "Cs_ad in PtSe₂", "note": "The defect overlaps its images, so this value depends on the cell's size. In r²SCAN+rVV10 it moves by +0.13 eV from Γ to the zone's boundary. In rev-vdW-DF2 and r²SCAN+rVV10 in the large cell a carrier spreads over the cell, unlike in HSE06. At the charge 0, r²SCAN+rVV10 has another shape or spin than HSE06, and rev-vdW-DF2 starts from that.", "HSE06": -1.23, "r²SCAN+rVV10": -1.58, "rev-vdW-DF2": -1.43}], "agreement": {"margin": 0.1, "all methods": {"on_each_member's_sign": {"agree": 11, "disagree": 0}, "on_each_pair's_order": {"agree": 45, "disagree": 3, "too_close_to_tell": 7}}, "r²SCAN+rVV10 against HSE06": {"on_each_member's_sign": {"agree": 11, "disagree": 0}, "on_each_pair's_order": {"agree": 45, "disagree": 0, "too_close_to_tell": 10}, "mean_difference": -0.325, "mean_absolute_difference_as_percent_of_the_mean_size": 29.2, "mean_absolute_difference_in_changes_between_members_as_percent_of_their_mean_size": 13.9}, "rev-vdW-DF2 against HSE06": {"on_each_member's_sign": {"agree": 11, "disagree": 0}, "on_each_pair's_order": {"agree": 46, "disagree": 1, "too_close_to_tell": 8}, "mean_difference": -0.191, "mean_absolute_difference_as_percent_of_the_mean_size": 18.5, "mean_absolute_difference_in_changes_between_members_as_percent_of_their_mean_size": 19.0}}}, {"quantity": "the (+1/0) level, in eV above the middle of each method's own gap", "methods_and_checks": ["Plane-wave DFT in our DFT code, of single defects or pairs in free-standing monolayers, in cells of 72 to 252 sites at Γ, with no spin–orbit coupling. Each charge's lowest shape and spin was searched for, and charged cells are corrected to a lone defect. HSE06, r²SCAN+rVV10 and rev-vdW-DF2 are relaxed on their own lattices. The screened hybrid, whose exact exchange follows the sheet's screening, is a single point on HSE06's structure. X_Y is X on a site of Y, v a vacancy, ad an adatom and i an interstitial. The levels missed their lab check, by about 15% of the gap against 12 that were measured on substrates, and ordered those no better than chance. HSE06's type of doping was right in 24 of 26 cases. No formation energy was checked against a measurement."], "members": [{"member": "Cs_ad in MoS₂", "note": "HSE06's gap is 2.22 eV. A carrier spreads over the cell, so this is a shallow, band-like level whose depth is mostly set by the cell's size, above all in the screened hybrid. In r²SCAN+rVV10 it moves by +0.23 eV from Γ to the zone's boundary.", "HSE06": 0.67, "screened hybrid": 0.68, "r²SCAN+rVV10": 0.52, "rev-vdW-DF2": 0.52}, {"member": "Cs_ad in WS₂", "note": "HSE06's gap is 2.36 eV. A carrier spreads over the cell, so this is a shallow, band-like level whose depth is mostly set by the cell's size, above all in the screened hybrid. In r²SCAN+rVV10 it moves by +0.32 eV from Γ to the zone's boundary.", "HSE06": 0.74, "screened hybrid": 0.73, "r²SCAN+rVV10": 0.62, "rev-vdW-DF2": 0.57}, {"member": "Cs_ad in WSe₂", "note": "HSE06's gap is 2.08 eV. A carrier spreads over the cell, so this is a shallow, band-like level whose depth is mostly set by the cell's size, above all in the screened hybrid. In r²SCAN+rVV10 it moves by +0.25 eV from Γ to the zone's boundary.", "HSE06": 0.62, "screened hybrid": 0.6, "r²SCAN+rVV10": 0.5, "rev-vdW-DF2": 0.45}, {"member": "Cs_ad in MoSe₂", "note": "HSE06's gap is 1.98 eV. The defect overlaps its images, so this value depends on the cell's size. In r²SCAN+rVV10 it moves by +0.17 eV from Γ to the zone's boundary. In the screened hybrid, r²SCAN+rVV10, rev-vdW-DF2 and r²SCAN+rVV10 with spin–orbit coupling a carrier spreads over the cell, unlike in HSE06.", "HSE06": 0.56, "screened hybrid": 0.57, "r²SCAN+rVV10": 0.44, "rev-vdW-DF2": 0.43}, {"member": "Cs_ad in MoTe₂", "note": "HSE06's gap is 1.57 eV. The defect overlaps its images, so this value depends on the cell's size. In r²SCAN+rVV10 it moves by +0.13 eV from Γ to the zone's boundary. In r²SCAN+rVV10, rev-vdW-DF2 and r²SCAN+rVV10 with spin–orbit coupling a carrier spreads over the cell, unlike in HSE06.", "HSE06": 0.23, "screened hybrid": 0.33, "r²SCAN+rVV10": 0.29, "rev-vdW-DF2": 0.29}, {"member": "Cs_ad in h-BN", "note": "HSE06's gap is 5.67 eV. In HSE06, the screened hybrid, r²SCAN+rVV10, rev-vdW-DF2 and r²SCAN+rVV10 with spin–orbit coupling electrons reach far into the cell's vacuum, so that state may not be bound.", "HSE06": 0.67, "screened hybrid": 0.97, "r²SCAN+rVV10": 0.46, "rev-vdW-DF2": 0.43}, {"member": "Cs_ad in InSe", "note": "HSE06's gap is 2.27 eV. A carrier spreads over the cell, so this is a shallow, band-like level whose depth is mostly set by the cell's size, above all in the screened hybrid. In r²SCAN+rVV10 it moves by +0.34 eV from Γ to the zone's boundary.", "HSE06": 0.79, "screened hybrid": 0.88, "r²SCAN+rVV10": 0.71, "rev-vdW-DF2": 0.41}, {"member": "Cs_ad in phosphorene", "note": "HSE06's gap is 1.60 eV. The defect overlaps its images, so this value depends on the cell's size. In r²SCAN+rVV10 it moves by +0.22 eV from Γ to the zone's boundary. In r²SCAN+rVV10, rev-vdW-DF2, r²SCAN+rVV10 with spin–orbit coupling and r²SCAN+rVV10 in VASP a carrier spreads over the cell, unlike in HSE06.", "HSE06": 0.32, "screened hybrid": 0.24, "r²SCAN+rVV10": 0.09, "rev-vdW-DF2": -0.03}, {"member": "Cs_ad in HfS₂", "note": "HSE06's gap is 2.18 eV. A carrier spreads over the cell, so this is a shallow, band-like level whose depth is mostly set by the cell's size, above all in the screened hybrid. In r²SCAN+rVV10 it moves by +0.05 eV from Γ to the zone's boundary.", "HSE06": 0.83, "screened hybrid": 0.85, "r²SCAN+rVV10": 0.59, "rev-vdW-DF2": 0.39}, {"member": "Cs_ad in ZrSe₂", "note": "HSE06's gap is 1.21 eV. A carrier spreads over the cell, so this is a shallow, band-like level whose depth is mostly set by the cell's size, above all in the screened hybrid. In r²SCAN+rVV10 it moves by +0.06 eV from Γ to the zone's boundary.", "HSE06": 0.4, "screened hybrid": 0.38, "r²SCAN+rVV10": 0.25, "rev-vdW-DF2": 0.07}, {"member": "Cs_ad in PtSe₂", "note": "HSE06's gap is 1.98 eV. The defect overlaps its images, so this value depends on the cell's size. In r²SCAN+rVV10 it moves by +0.13 eV from Γ to the zone's boundary. In rev-vdW-DF2 and r²SCAN+rVV10 in the large cell a carrier spreads over the cell, unlike in HSE06. At the charge 0, r²SCAN+rVV10 has another shape or spin than HSE06, and rev-vdW-DF2 starts from that.", "HSE06": 0.56, "screened hybrid": 0.53, "r²SCAN+rVV10": 0.43, "rev-vdW-DF2": 0.32}], "agreement": {"margin": 0.1, "all methods": {"on_each_member's_sign": {"agree": 9, "disagree": 0, "too_close_to_tell": 2}, "on_each_pair's_order": {"agree": 25, "disagree": 7, "too_close_to_tell": 23}}, "screened hybrid against HSE06": {"on_each_member's_sign": {"agree": 11, "disagree": 0}, "on_each_pair's_order": {"agree": 39, "disagree": 1, "too_close_to_tell": 15}, "mean_difference": 0.0336, "mean_absolute_difference_as_percent_of_the_mean_size": 10.8, "mean_absolute_difference_in_changes_between_members_as_percent_of_their_mean_size": 45.7}, "r²SCAN+rVV10 against HSE06": {"on_each_member's_sign": {"agree": 10, "disagree": 0, "too_close_to_tell": 1}, "on_each_pair's_order": {"agree": 35, "disagree": 0, "too_close_to_tell": 20}, "mean_difference": -0.135, "mean_absolute_difference_as_percent_of_the_mean_size": 25.2, "mean_absolute_difference_in_changes_between_members_as_percent_of_their_mean_size": 39.5}, "rev-vdW-DF2 against HSE06": {"on_each_member's_sign": {"agree": 9, "disagree": 0, "too_close_to_tell": 2}, "on_each_pair's_order": {"agree": 27, "disagree": 3, "too_close_to_tell": 25}, "mean_difference": -0.231, "mean_absolute_difference_as_percent_of_the_mean_size": 41.6, "mean_absolute_difference_in_changes_between_members_as_percent_of_their_mean_size": 72.1}}}, {"quantity": "the (0/-1) level, in eV above the middle of each method's own gap", "methods_and_checks": ["Plane-wave DFT in our DFT code, of single defects or pairs in free-standing monolayers, in cells of 72 to 252 sites at Γ, with no spin–orbit coupling. Each charge's lowest shape and spin was searched for, and charged cells are corrected to a lone defect. HSE06, r²SCAN+rVV10 and rev-vdW-DF2 are relaxed on their own lattices. The screened hybrid, whose exact exchange follows the sheet's screening, is a single point on HSE06's structure. X_Y is X on a site of Y, v a vacancy, ad an adatom and i an interstitial. The levels missed their lab check, by about 15% of the gap against 12 that were measured on substrates, and ordered those no better than chance. HSE06's type of doping was right in 24 of 26 cases. No formation energy was checked against a measurement."], "members": [{"member": "Cs_ad in MoS₂", "note": "No such level was found in or near the gap."}, {"member": "Cs_ad in WS₂", "note": "No such level was found in or near the gap."}, {"member": "Cs_ad in WSe₂", "note": "No such level was found in or near the gap."}, {"member": "Cs_ad in MoSe₂", "note": "No such level was found in or near the gap."}, {"member": "Cs_ad in MoTe₂", "note": "HSE06's gap is 1.57 eV. In HSE06 and the screened hybrid the perfect sheet's own level for trapped electrons is deeper than this one or within 0.2 eV of it, so in this step the defect holds them little better, if at all. In r²SCAN+rVV10 and r²SCAN+rVV10 with spin–orbit coupling a carrier spreads over the cell, unlike in HSE06. At the charge -1, r²SCAN+rVV10 has another shape or spin than HSE06, and rev-vdW-DF2 starts from that.", "HSE06": 0.82, "screened hybrid": 0.91, "r²SCAN+rVV10": 0.87}, {"member": "Cs_ad in h-BN", "note": "Its ion drifted away from the sheet."}, {"member": "Cs_ad in InSe", "note": "HSE06's gap is 2.27 eV. A carrier spreads over the cell at one of the two charges, so this value depends on the cell's size. In r²SCAN+rVV10 it moves by -0.31 eV from Γ to the zone's boundary. At the charge -1 the carrier is lower when spread over the cell in HSE06, where a higher state that holds it is counted.", "HSE06": 1.83, "screened hybrid": 1.78, "r²SCAN+rVV10": 1.69}, {"member": "Cs_ad in phosphorene", "note": "HSE06's gap is 1.60 eV. The defect overlaps its images, so this value depends on the cell's size.", "HSE06": 1.03, "screened hybrid": 0.95}, {"member": "Cs_ad in HfS₂", "note": "No such level was found in or near the gap."}, {"member": "Cs_ad in ZrSe₂", "note": "No such level was found in or near the gap."}, {"member": "Cs_ad in PtSe₂", "note": "HSE06's gap is 1.98 eV. The defect overlaps its images, so this value depends on the cell's size. At the charge 0, r²SCAN+rVV10 has another shape or spin than HSE06, and rev-vdW-DF2 starts from that.", "HSE06": 1.3, "screened hybrid": 1.25}], "agreement": {"margin": 0.1, "all methods": {"on_each_member's_sign": {"agree": 4, "disagree": 0}, "on_each_pair's_order": {"agree": 5, "disagree": 0, "too_close_to_tell": 1}}, "screened hybrid against HSE06": {"on_each_member's_sign": {"agree": 4, "disagree": 0}, "on_each_pair's_order": {"agree": 5, "disagree": 0, "too_close_to_tell": 1}, "mean_difference": -0.0225, "mean_absolute_difference_as_percent_of_the_mean_size": 5.4, "mean_absolute_difference_in_changes_between_members_as_percent_of_their_mean_size": 15.5}, "r²SCAN+rVV10 against HSE06": {"on_each_member's_sign": {"agree": 2, "disagree": 0}, "on_each_pair's_order": {"agree": 1, "disagree": 0}, "mean_difference": -0.045, "mean_absolute_difference_as_percent_of_the_mean_size": 7.2, "mean_absolute_difference_in_changes_between_members_as_percent_of_their_mean_size": 18.8}}}]}